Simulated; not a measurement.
{"formula": "PdAgZn2", "space_group": "P2/m", "property": "Bader charges", "method": {"name": "r²SCAN, with Bader's analysis of the density", "program": "our DFT code", "known_error": "In our tests on over 100 crystals, our DFT code's and VASP's mean charges of an element differed by 0.01 e in the median, and by about 0.3 e at most, in perchlorates, where our DFT code's match a calculation with all the electrons."}, "notes": ["Sites are numbered by element in the order of the structure's list, and are given only where an element's atoms differ by 0.05 e or more.", "A Bader charge is not an oxidation state: in a salt it's usually smaller, and in an alloy it also counts how the atoms share the space.", "Our own script averages the atoms' charges, and gives any maximum of the density on a bond between two like atoms of a non-metal or metalloid to those atoms.", "Electrons between the atoms, as in an electride, count as an atom's unless the density has a maximum there."], "values": {"mean_charges_e": {"Pd": -0.52, "Ag": -0.26, "Zn": 0.39}, "charges_of_unlike_sites_e": {"Zn1": 0.44, "Zn2": 0.34}, "mean_basin_volumes_Å3": {"Pd": 17.2, "Ag": 17.4, "Zn": 12.2}}, "structure": {"cell": {"a": 4.455, "b": 2.952, "c": 8.985, "beta": 94.55}, "sites": [["Pd", "2m", 0.2316, 0, 0.3815], ["Ag", "2m", 0.236, 0, 0.884], ["Zn", "2n", 0.2682, 0.5, 0.623], ["Zn", "2n", 0.2663, 0.5, 0.1438]], "relaxed_in": "r²SCAN", "starting_structure": "a calculated one from the Alexandria database"}, "ground_state": {"method": "r²SCAN", "program": "our DFT code", "energy_above_hull_meV_per_atom": 36, "magnetic_order": "none"}, "run_times": {"this_property": ["Our DFT code, r²SCAN single point with Bader charges (8 atoms, 704 k-points): 12 s on 16 vCPUs (AMD EPYC)."]}}